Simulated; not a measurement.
{"formula": "ScMnPt2", "space_group": "I4/mmm", "property": "optical response and colour of a metal", "method": {"name": "r²SCAN", "program": "dft", "known_error": "In our tests on 21 metals, its reflectance near 633 nm missed the measured one by 4 percentage points in the median, but by 19 to 28 in copper, TiN and AuAl₂, and in an earlier test by 38 in VN."}, "notes": ["The spectrum is that of independent particles, without local fields or spin–orbit coupling. The free electrons' damping isn't calculated, but taken as 0.1 eV. The transitions between bands are smeared by 0.1 eV, and their lifetimes, which would smooth peaks and dips, are left out.", "A reflectance is a flat surface's at normal incidence, and the colour is that of its mirror reflection in daylight. They and ε are means over polarisations. The film is free-standing and has that mean ε, and the sunlight is AM1.5G. The sphere is far smaller than the wavelength, and a value for a range is a mean over photon energy. The dip is the lowest clear local minimum from 390 to 750 nm, and its place is only rough.", "These are the figures of the magnetic order that is given, and can change much with that order. The plasma energy and colour can be far off if the moments are false.", "The lowest plasmon is taken as the first energy at which ε₁ rises through zero with an ε₂ under 2, or under 5 if that zero is sharp. The strongest peak of energy loss can lie far higher. Over 8 eV ε₁ often grazes zero, so the plasmon can be many eV wide, and another zero could have counted. Its energy hasn't been tested against measurement.", "The remaining notes are on the crystal's structure and ground state.", "r²SCAN can give a metal moments that are too large, or that the real one lacks, and can choose the wrong order."], "values": {"unscreened_plasma_energy_of_free_electrons_eV": 5.11, "least_unscreened_plasma_energy_over_polarisations_eV": 3.66, "polarisation_of_plasmon_and_onset": "along c", "lowest_plasmon_eV": 12.43, "interband_onset_eV": null, "reflectance_percent": {"450 nm": 41, "550 nm": 52, "633 nm": 57, "650 nm": 57}, "permittivity_at_633_nm": {"ε1": -4.5, "ε2": 18}, "dip_in_reflectance": {"wavelength_nm": 450, "reflectance_percent": 41}, "interband_ε2": {"0.5 eV": 17, "0.75 eV": 35, "1 eV": 42, "1.25 eV": 32, "1.5 eV": 25, "2 eV": 17, "3 eV": 13, "5 eV": 11}, "plasmonic_quality_−ε1/ε2_at_633_nm": 0.24, "colour_CIELAB": {"L*": 77, "a*": 2, "b*": 11, "C*": 11}, "sunlight_absorbed_by_an_opaque_piece_percent": 40, "daylight_through_a_10_nm_film_percent": 30, "width_of_hyperbolic_range_eV": 0.0, "absorption_of_a_small_sphere_in_water_um2_per_um3": {"400 to 700 nm": 17, "700 to 1350 nm": 5.2}, "mean_interband_ε2_from_800_to_2500_nm": 33}, "structure": {"cell": {"a": 4.183, "c": 7.37}, "sites": [["Sc", "2a", 0, 0, 0], ["Mn", "2b", 0, 0, 0.5], ["Pt", "4d", 0, 0.5, 0.25]], "relaxed_in": "r²SCAN", "starting_structure": "a calculated one from the Alexandria database"}, "ground_state": {"method": "r²SCAN", "program": "dft", "energy_above_hull_meV_per_atom": 35, "magnetic_order": "ferromagnetic"}, "notes_on_the_results": {"notes": ["The free electrons' plasma energy is 5.11 eV (3.7 across c and 7.2 along c). The plasmon is given for light polarised along c, where the crystal conducts best. That polarisation's ε₁ first rises through zero at 2.42 eV, but with an ε₂ of 6.9 that is too damped to count as a plasmon. The lowest zero that is sharp, or has little loss, is the plasmon at 12.43 eV.", "Up to 8 eV, the mean ε₂ of the transitions between bands has a local peak of 43 at 1.0 eV. For light polarised along c, the ε₂ of the transitions between bands is already over 1 at 0.3 eV, the lowest energy that is looked at, so no onset is given. A clear window, in which it stays under 1 just above the plasmon, is looked for only where the plasmon lies under 5 eV.", "At 633 nm, by axis, ε is −5.7 + 22i across c and −2.1 + 11i along c. Depending on the polarisation, it reflects 60% across c and 49% along c, a contrast of 12 points by the unrounded values.", "The absorption of a small sphere of it in water has no strong, clear peak between 0.5 and 5 eV, but rises to 47 μm² per μm³ by 5 eV. The sphere's plasmon needs ε₁ near −3.5 and a small ε₂.", "From 0.45 eV to 1.16 eV, ε₁ is negative for one polarisation and positive for another, and that is the widest of several such stretches. But to count as hyperbolic it has to be larger in size than ε₂ in both, and no such range is 0.05 eV wide. Within that stretch it comes nearest at 0.60 eV, where ε is 30 + 41i across c and −121 + 29i along c.", "The remaining notes are on the crystal's structure and ground state.", "The crystal lies 35 meV per atom above another structure of this formula, one from OQMD in space group P4/mmm."]}, "run_times": {"this_property": ["r²SCAN single point with independent-particle optics (4 atoms, 3,456 k-points, 75 bands, k·p interpolation between the k-points, spin-polarised): 2.4 min on 4 vCPUs (AMD EPYC)."]}}